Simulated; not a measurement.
{"step": "Ru(EtCp)(dmpd)* + O* → Ru(EtCp)* + CH3C(CH2)CHC(CH3)CH2O*", "abbreviations": {"dmpd": "2,4-dimethylpentadienyl, C7H11", "EtCp": "ethylcyclopentadienyl, C7H9"}, "face": "Ru(0001)", "about": "Part of a network of reactions for the thermal atomic layer deposition of Ru on itself. The slab was cut from the crystal at rev-vdW-DF2's lattice (a = 2.711, c = 4.276 Å), and is 6.4 Å thick, with its lowest 50% of atoms held. In rev-vdW-DF2's tests of this slab with Cl, CO and an adatom, a finer k-mesh than the energies' moved an energy of adsorption by up to 0.01 eV (0.5%), a wider cell (where the site was the same) by 0.01 eV (0.6%), and more held layers by 0.07 eV (3.3%), where the percentages are of those energies' mean size.", "method": "Plane-wave PAW DFT in our DFT code. rev-vdW-DF2 made the structures and vibrations, from starts that learned potentials proposed, and r²SCAN+rVV10, optB88-vdW and RPBE are single points on those structures. optB88-vdW is close kin to rev-vdW-DF2, so their agreement shows little, and RPBE has no dispersion, so it binds large fragments too weakly. A star marks what is adsorbed. Each fragment is alone in its cell on a clean face, where a film that grows is crowded and rough. Energies are electronic, with no zero-point energy unless they say so. The slab is Ru100, with its lowest 50 atoms held, in a cell of 1.59 nm² by 27.5 Å, with a dipole correction. Its k-mesh is 2×2 shifted for structures and 3×3 shifted for energies, which are extrapolated from a Gaussian smearing of 0.2 eV. Each energy had a search for lower electronic states. rev-vdW-DF2's also tested for a magnet, and the other methods have spin only where it found one. Wavenumbers are with the slab held still, so by the reduced mass the stretch of a bond to one of its atoms is too low, by up to about half where that atom is much the lighter. Reactants and products are each at their lowest found, and apart, from runs that aren't among those timed here. For a metal complex that any cycle doses, a whole silane, H2, O2, O3 and N2O, that is only among the forms in which it lands from the gas. Atoms count as bonded within 1.22 times the sum of their covalent radii plus 0.1 Å, and hollows of different stacking aren't told apart.", "search": "The learned potential PET-MAD began 64 scans, and refined the lowest. Another learned potential climbed from 32 copies of the lowest tops. DFT tried 3 of the lowest paths, and a lower one may exist. Moves between sites and conformers are taken to be faster than the step. One calculator jumped between all these structures, which is the likely cause of any warning on its trajectory's energy.", "known_errors": ["Against 15 barriers of small molecules on Ru, Rh, Ir and NiAl, derived from measurements (three are those of functionals that match molecular beams, one of them RPBE), the mean absolute error was 0.41 eV (46% of the mean size) in rev-vdW-DF2, 0.50 (55%) in r²SCAN+rVV10, 0.35 (39%) in optB88-vdW and 0.16 (18%) in RPBE. On average rev-vdW-DF2 put the 7 from the gas 0.56 eV (77%) too low, the 5 splittings on the surface 0.29 eV (31%) too low and the 3 recombinations 0.28 eV (22%) too high. In rev-vdW-DF2, 29 differences between them of over 0.2 eV (0.87 on average) were 58% off, and 86% had the right sign. So rev-vdW-DF2 missed our pass mark (0.2 eV and 25%, with differences under 50% off and 85% right in sign). RPBE met it. Trends between faces are barely tested. No measured case had a halogen, a precursor or a large ligand, or was on Mo or a silicide.", "In all 26 whole reactions that were checked against tabulated enthalpies (of metal halides, carbonyls and RuO₄), all four methods put the way from the gaseous precursor to the film too far uphill, by a mean 1.6 to 1.9 eV a molecule (47% to 57% of the mean size). Their spread doesn't show this error, and how it's shared among the steps is unknown.", "A random 162 steps were searched again on PET-MAD alone, about three times as hard and from another seed. In rev-vdW-DF2 its top was over 0.1 eV lower (about 14% of a typical barrier) in 24, and that much higher in 11. Only 10 of the lower ones were converged saddles that lead to the products, and those were at most 0.5 eV lower.", "As a test of the program alone, VASP made r²SCAN+rVV10 single points on the same structures for 1099 steps of smaller fragments without spin. Its barriers differed from our DFT code's by a mean 0.004 eV (0.6% of their mean size), and by at most 0.03."], "outcome": "On the lowest proposed path DFT couldn't converge this step's saddle, so the barrier is only an estimate, which may be too high or too low. The top is no stationary point: DFT relaxed it with its reacting coordinates held where PET-MAD's path was highest, and with springs on any other bond within the adsorbate that was about to part. Its distances from the slab were held too, as a first relaxation slid away from that point or was otherwise unsound. ", "reaction_energy_eV": {"rev-vdW-DF2": -1.68, "r²SCAN+rVV10": -1.79, "optB88-vdW": -1.59, "RPBE": -0.97, "range": "0.82 eV, 54% of their mean size (0.20 eV without RPBE)", "signs": "agree"}, "in_rev-vdW-DF2": {"apart": {"Ru(EtCp)(dmpd)*": "C to 1 Ru (×2)", "O*": "O to 3 Ru", "Ru(EtCp)*": "Ru to 3 Ru", "CH3C(CH2)CHC(CH3)CH2O*": "C to 3 Ru; C to 1 Ru (×2); C to 2 Ru; O to 2 Ru"}, "at_the_top": {"bonds_to_the_slab_Å": {"C2–Ru(s)": [2.2], "C5–Ru(s)": [2.3], "C10–Ru(s)": [2.16], "C13–Ru(s)": [2.23], "H14–Ru(s)": [1.96], "O36–Ru(s)": [2.01, 2.02, 2.02]}, "own_bonds_Å": {"Ru1–C2": 2.43, "Ru1–H3": 1.89, "C2–H3": 1.15, "C2–C5": 1.47, "C5–C6": 1.52, "C5–C10": 1.44, "Ru1–C12": 2.17, "C10–C12": 1.5, "Ru1–C13": 2.32, "C12–C13": 1.46, "Ru1–H14": 1.89, "C13–H14": 1.27, "C12–C16": 1.51, "C20–C24": 1.53, "Ru1–C27": 2.2, "C24–C27": 1.49, "Ru1–C28": 2.15, "C27–C28": 1.44, "Ru1–C30": 2.16, "C28–C30": 1.44, "Ru1–C32": 2.24, "C30–C32": 1.43, "Ru1–C34": 2.22, "C27–C34": 1.44, "C32–C34": 1.43}, "bader_charge_e": -1.09, "bader_charges_e": {"Ru1": 0.58, "C2": -0.27, "C5": -0.08, "C6": -0.0, "C10": -0.1, "C12": -0.07, "C13": -0.33, "C16": 0.02, "C20": 0.03, "C24": 0.08, "C27": -0.07, "C28": -0.11, "C30": -0.09, "C32": -0.09, "C34": -0.11, "O36": -0.87}, "work_function_eV": {"clean": 5.29, "with_it": 4.01}, "d_band_centre_of_the_bonded_atoms_when_clean_eV": -1.46, "largest_move_of_a_slab_atom_Å": 0.2}}, "notes": ["Ru(EtCp)(dmpd)* is taken as it lands from the gas, with no full bond from its Ru to the slab. A form with one may be much lower, and may be the one in which it lands on another face.", "Whatever has over nine atoms other than H is in a wider cell than the rest. Each energy is taken against its own cell's clean slab."], "run_times": ["a search for a fragment's poses with the learned potential PET-MAD (135 atoms): 786 s on 16 vCPUs (AMD EPYC).", "a search for a step's saddles with the learned potential PET-MAD (136 atoms): 7,418 s on 16 vCPUs (AMD EPYC).", "rev-vdW-DF2 search for a saddle and its ends in our DFT code, with the learned potential PET-MAD choosing the steps (136 atoms): 19,888 s on 16 vCPUs (AMD EPYC).", "rev-vdW-DF2 relaxation of a slab in our DFT code (100 atoms): 82 s on 16 vCPUs (AMD EPYC).", "rev-vdW-DF2 single point on a slab in our DFT code, with a search for lower electronic states, 3 runs (100 to 136 atoms): 43 to 1,447 s each on 16 vCPUs (AMD EPYC).", "r²SCAN+rVV10 single point on a slab in our DFT code, with a search for lower electronic states, 2 runs (100 to 136 atoms): 330 to 527 s each on 16 vCPUs (AMD EPYC).", "optB88-vdW single point on a slab in our DFT code, with a search for lower electronic states, 2 runs (100 to 136 atoms): 94 to 172 s each on 16 vCPUs (AMD EPYC).", "RPBE single point on a slab in our DFT code, with a search for lower electronic states, 2 runs (100 to 136 atoms): 73 to 152 s each on 16 vCPUs (AMD EPYC).", "searches for saddles and their ends with a learned potential, and not DFT (136 atoms): 30 s on one shared H100.", "rev-vdW-DF2 relaxation of a held top in our DFT code, with the learned potential PET-MAD choosing the steps (136 atoms): 264 s on 16 vCPUs (AMD EPYC).", "rev-vdW-DF2 force constants of an adsorbate by finite differences in our DFT code, 6 runs (136 atoms): 1,974 to 2,576 s each on 16 vCPUs (AMD EPYC)."]}